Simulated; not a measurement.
{"fragment": "HfHCp(NH)", "formula": "HfC5H7N", "abbreviations": {"Cp": "cyclopentadienyl, C5H5"}, "face": "HfN(100)", "about": "Part of a network of reactions for the thermal atomic layer deposition of HfN on itself. The slab was cut from the crystal at rev-vdW-DF2's lattice (a = 4.529 Å), and is 6.9 Å thick, with its lowest 50% of atoms held and Hf and N outermost. In rev-vdW-DF2 it had the lowest surface energy of 6 endings with the film's own formula, of 6 low-index faces that aren't polar, each in its smallest cell. In rev-vdW-DF2's tests of this slab with Cl, CO and an adatom, a finer k-mesh than the energies' moved an energy of adsorption by up to 0.02 eV (1.1%), a wider cell (where the site was the same) by 0.01 eV (0.6%), and more held layers by 0.07 eV (3.0%), where the percentages are of those energies' mean size. Its low work function can bring the program's warning of density in the vacuum, but 7.5 Å more vacuum moved the energies of NH₃, NH₂ and Br by at most 0.001 eV (0.1% of their binding). Vibrations are taken on a rigid slab, so by the reduced mass the stretch of a bond to one of its N, other than H's, can be a quarter or more too low.", "method": "Plane-wave PAW DFT. rev-vdW-DF2 made the structures and vibrations, from starts that learned potentials proposed, and r²SCAN+rVV10, optB88-vdW and RPBE are single points on those structures. optB88-vdW is close kin to rev-vdW-DF2, so their agreement shows little, and RPBE has no dispersion, so it binds large fragments too weakly. A star marks what is adsorbed. Each fragment is alone in its cell on a clean face, where a film that grows is crowded and rough. Energies are electronic, with no zero-point energy unless they say so. The slab is Hf40N40, with its lowest 40 atoms held, in a cell of 1.03 nm² by 25 Å, with a dipole correction. Its k-mesh is 2×2 shifted for structures and 3×3 for energies, which are extrapolated from a Gaussian smearing of 0.2 eV. Each energy had a search for lower electronic states. rev-vdW-DF2's also tested for a magnet, and the other methods have spin only where it found one. Free molecules and solids were relaxed in rev-vdW-DF2 too, in cells and meshes of their own, and each method has one cutoff for them and the slab. Atoms count as bonded within 1.22 times the sum of their covalent radii plus 0.1 Å, and hollows of different stacking aren't told apart. Wavenumbers are with the slab held still, so by the reduced mass the stretch of a bond to one of its atoms is too low, by up to about half where that atom is much the lighter.", "search": "The learned potential PET-MAD relaxed 112 starts, which were made by docking it at random sites. It then tried 96 changes to the lowest. Another learned potential relaxed 144 more starts. DFT relaxed 4 of the proposed structures.", "known_errors": ["Against 9 binding energies of H, O and small molecules on Ru, Rh and Ir, derived from measurements, the mean absolute error was 0.33 eV (29% of the mean size) in rev-vdW-DF2, 0.49 (43%) in r²SCAN+rVV10, 0.33 (29%) in optB88-vdW and 0.29 (25%) in RPBE. In rev-vdW-DF2, all of them were too strong. RPBE's error is mostly that of NH₃ and two alkanes, which it binds too weakly or not at all. In rev-vdW-DF2, 7 differences between them of over 0.2 eV (0.61 on average) were 25% off, and 100% had the right sign. So rev-vdW-DF2 missed our pass mark (0.2 eV and 25%, with differences under 50% off and 85% right in sign). Trends between faces are barely tested. No measured case had a halogen, a precursor or a large ligand, or was on Mo or a compound.", "In all 26 whole reactions that were checked against tabulated enthalpies (of metal halides, carbonyls and RuO₄), all four methods put the way from the gaseous precursor to the film too far uphill, by a mean 1.6 to 1.9 eV a molecule (47% to 57% of the mean size). Their spread doesn't show this error, and how it's shared among the steps is unknown.", "A random 75 early fragments were searched again, about three times as hard and from another seed. In rev-vdW-DF2 that found a state over 0.1 eV lower (3% of a mean formation energy) in 6 of them, by at most 0.8 eV. The larger ones among them had had about 50 to 65 starts on PET-MAD, where later ones have 112."], "first_starts_that_became_something_else_on_PET-MAD": {"HfH([CH]1[CH][CH]2[CH][NH]2[CH]1)*": 3, "HfH2(cyclo[CCHCHCHCH])(NH)*": 2}, "formation_energy_eV": {"reaction": "Hf(solid) + 5 CH4(g) + NH3(g) → HfHCp(NH)* + 8 H2(g)", "rev-vdW-DF2": 1.89, "r²SCAN+rVV10": 2.1, "optB88-vdW": 1.59, "RPBE": 3.77, "range": "2.18 eV, 93% of their mean size (0.51 eV without RPBE)", "signs": "agree"}, "in_rev-vdW-DF2": {"bonded": "Hf to 4 Hf and 1 N; H to 1 Hf; N to 1 Hf", "bonds_to_the_slab_Å": {"Hf1–N(s)": [2.18], "Hf1–Hf(s)": [3.08, 3.2, 3.25, 3.29], "H12–Hf(s)": [2.02], "N13–Hf(s)": [2.14]}, "own_bonds_Å": {"Hf1–C2": 2.55, "Hf1–C4": 2.53, "C2–C4": 1.42, "Hf1–C6": 2.49, "C4–C6": 1.42, "Hf1–C8": 2.5, "C6–C8": 1.42, "Hf1–C10": 2.53, "C2–C10": 1.43, "C8–C10": 1.43, "Hf1–H12": 1.93, "Hf1–N13": 1.99}, "bader_charge_e": -0.57, "bader_charges_e": {"Hf1": 1.79, "C2": -0.13, "C4": -0.15, "C6": -0.16, "C8": -0.18, "C10": -0.24, "N13": -1.45}, "work_function_eV": {"clean": 2.87, "with_it": 3.03}, "d_band_centre_of_the_bonded_atoms_when_clean_eV": 1.44, "largest_move_of_a_slab_atom_Å": 0.24, "wavenumbers_cm-1": "46 61 72 79 87 136 173 260 268 293 413 439 585 594 598 607 638 736 757 776 816 828 848 868 980 990 1036 1049 1101 1121 1234 1334 1347 1406 1411 1451 3016 3127 3135 3144 3150 3441", "structure_Å": "Hf1 0.00 0.00 2.17; C2 -1.50 -1.34 3.74; H3 -2.57 -1.17 3.72; C4 -0.57 -0.65 4.55; H5 -0.80 0.14 5.26; C6 0.73 -1.16 4.26; H7 1.67 -0.83 4.71; C8 0.60 -2.17 3.26; H9 1.40 -2.80 2.87; C10 -0.79 -2.28 2.94; H11 -1.25 -3.07 2.33; H12 -1.77 0.74 1.93; N13 0.97 1.74 2.21; H14 1.40 2.37 2.89; Hf(s) 1.05 2.02 0.09; Hf(s) 2.07 -1.10 -0.07; Hf(s) -2.08 0.97 -0.06; Hf(s) -1.03 -2.14 -0.09; N(s) -0.01 -0.03 -0.01"}, "run_times": ["a search for a fragment's poses with the learned potential PET-MAD (94 atoms): 823 s on 16 vCPUs (Intel Xeon).", "relaxations with a learned potential, and not DFT (94 atoms): 41 s on one shared H100.", "rev-vdW-DF2 relaxation of a slab, 5 runs (80 to 94 atoms): 41 to 771 s each on 16 vCPUs (AMD EPYC, Intel Xeon).", "rev-vdW-DF2 single point on a slab, with a search for lower electronic states, 3 runs (80 to 94 atoms): 50 to 779 s each on 16 vCPUs (AMD EPYC, Intel Xeon).", "r²SCAN+rVV10 single point on a slab, with a search for lower electronic states, 2 runs (80 to 94 atoms): 185 to 288 s each on 16 vCPUs (AMD EPYC).", "optB88-vdW single point on a slab, with a search for lower electronic states, 2 runs (80 to 94 atoms): 68 to 139 s each on 16 vCPUs (AMD EPYC).", "RPBE single point on a slab, with a search for lower electronic states, 2 runs (80 to 94 atoms): 60 to 213 s each on 16 vCPUs (AMD EPYC, Intel Xeon).", "rev-vdW-DF2 force constants of an adsorbate by finite differences in the DFT code, 3 runs (94 atoms): 582 to 1,737 s each on 16 vCPUs (AMD EPYC, Intel Xeon)."]}